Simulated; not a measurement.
{"formula": "La3InS6", "space_group": "P2_12_12", "property": "band gap", "method": {"name": "HSE06, without phonons or spin–orbit coupling, but for the values that name the coupling", "program": "dft", "known_error": "In our tests on 150 semiconductors to which it gave 1 to 4 eV, HSE06 missed the measured gap by 0.3 eV on average, and was up to about 1 eV too narrow in ionic ones."}, "values": {"band_gap_eV": 1.82, "gap_type": "direct", "valence_top_at": "Γ", "conduction_bottom_at": "Γ", "least_direct_gap_eV": 1.82, "band_gap_with_spin_orbit_eV": 1.8}, "structure": {"cell": {"a": 14.012, "b": 17.003, "c": 4.09}, "sites": [["La", "4c", 0.0355, 0.2203, 0.2474], ["La", "4c", 0.1914, 0.6421, 0.2463], ["La", "4c", 0.2486, 0.3899, 0.2427], ["In", "2a", 0, 0, 0.9244], ["In", "2b", 0, 0.5, 0.7462], ["S", "4c", 0.0193, 0.3984, 0.2461], ["S", "4c", 0.103, 0.912, 0.2628], ["S", "4c", 0.1058, 0.1068, 0.7489], ["S", "4c", 0.114, 0.7432, 0.7476], ["S", "4c", 0.1767, 0.2823, 0.7447], ["S", "4c", 0.1861, 0.5168, 0.7459]], "relaxed_in": "r²SCAN", "starting_structure": "a measured one from the Crystallography Open Database"}, "ground_state": {"method": "r²SCAN", "program": "dft", "energy_above_hull_meV_per_atom": 0, "band_gap_eV": 1.4, "magnetic_order": "none"}, "notes_on_the_results": {"notes": ["The gap with spin–orbit coupling is HSE06's, less the 0.02 eV that the coupling takes from the gap in r²SCAN on this structure."]}, "run_times": {"this_property": ["HSE06 single point with band energies (40 atoms, 6 k-points, bands at 6 k-points): 69 s on 32 vCPUs (AMD EPYC).", "r²SCAN+SOC single point with band energies (40 atoms, 10 k-points, with a search for the band edges over many further k-points): 11 min on 16 vCPUs (AMD EPYC).", "Together these used 3.4 vCPU-hours.", "Of these, the runs added for a study of the band edges with spin–orbit coupling (methods run: r²SCAN+SOC) used 2.8 vCPU-hours.", "A calculation may also rest on runs that weren't added for it."]}}